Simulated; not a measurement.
{"formula": "CuScSe2", "space_group": "C2/m", "property": "spin–orbit splittings at the band edges", "method": {"name": "r²SCAN with spin–orbit coupling", "program": "dft", "known_error": "In our tests on 11 semiconductors with no atom heavier than tellurium, r²SCAN's split-off energies were typically 5% under the measured ones (in Carrier and Wei, arXiv:cond-mat/0403409), while its gaps are usually too narrow, and its spin splittings have had only one test against measurement (Sakano et al., arXiv:1205.3005)."}, "notes": ["The bands, and so the gap, were made self-consistent with spin–orbit coupling, with no atom moved.", "The crystal has an inversion, which with time reversal keeps every level twofold, so no band's spins are split.", "Coordinates of k are in the reciprocal axes of the conventional cell.", "The remaining notes are on the crystal's structure and ground state.", "r²SCAN puts Cu's and Ag's filled d levels too high, so such a compound's gap is typically 0.6 to 1.1 eV too narrow, and can close."], "values": {"r²SCAN_gap_without_the_coupling_eV": 0.9, "r²SCAN_gap_with_the_coupling_eV": 0.84, "valence_top_at": "Γ", "conduction_bottom_at": "zone-boundary point k = (0.5, 0.5, −0.5)", "valence_split_off_energy_eV": 0.24, "valence_spin_splitting_meV": 0, "valence_spin_splitting_coefficient_α_eV_Å": 0, "conduction_spin_splitting_meV": 0, "conduction_spin_splitting_coefficient_α_eV_Å": 0}, "structure": {"cell": {"a": 14.279, "b": 3.897, "c": 6.72, "beta": 117.37}, "sites": [["Cu", "4i", 0.061, 0, 0.3972], ["Sc", "4i", 0.2572, 0, 0.2658], ["Se", "4i", 0.1302, 0, 0.8047], ["Se", "4i", 0.3734, 0, 0.7131]], "relaxed_in": "r²SCAN", "starting_structure": "a calculated one from the Materials Project"}, "ground_state": {"method": "r²SCAN", "program": "dft", "energy_above_hull_meV_per_atom": 0, "magnetic_order": "none"}, "notes_on_the_results": {"notes": ["Without the coupling, the valence edge at Γ has three levels within 103 meV. With it, the second pair of levels there lies 74 meV lower than the first, and the third 292 meV lower. That fits one threefold level which the crystal field has split, with a split-off energy of 243 meV, though the levels' orbitals weren't examined.", "Without the coupling, the conduction edge isn't a threefold level that lies clear of the other bands, so it gets no split-off energy."]}, "run_times": {"this_property": ["r²SCAN+SOC single point with band energies (8 atoms, 96 k-points, with a search for the band edges over many further k-points): 14 s on 16 vCPUs (AMD EPYC)."]}}